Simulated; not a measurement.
{"series": "Responses to fields and strains: Hf0.5Zr0.5O2 with n Cd on cation sites and n anion vacancies, in a cell of 32 formula units, stress-free", "what_changes": "the number n", "about": "These values are gathered from the members' own records, and the series may have further members that aren't given here. A pair of members is compared in the methods that have both. The methods disagree on it if two put it in opposite orders, each by more than any stated margin, and it's otherwise too close to tell if one is within that margin. Signs are counted likewise. A percentage is null where the mean size is within the margin. Agreement between methods doesn't show that they're right.", "quantities": [{"quantity": "the polar phase's mean static permittivity", "methods_and_checks": ["DFT, for one domain at 0 K, from structures that the learned potential PET-MAD proposed. Each functional has its own relaxations. Against measurements, the static permittivity of stress-free cells in r²SCAN+rVV10 had errors of −31 to +145% (8 values) in HfO2 and its alloys and −11 to +27% (6 values) in ZrO2 and its alloys."], "members": [{"member": "n = 0 (Hf16Zr16O64)", "r²SCAN+rVV10": 22.9, "r²SCAN": 23.6, "PBEsol": 24.2, "LDA": 22.7, "HSE06": 22.7}, {"member": "n = 1 (Zr16Hf15CdO63)", "r²SCAN+rVV10": 22.9, "r²SCAN": 23.6, "PBEsol": 24.2, "LDA": 22.8, "HSE06": 22.7}, {"member": "n = 2 (Hf15Zr15Cd2O62)", "r²SCAN+rVV10": 22.5, "r²SCAN": 23.1, "PBEsol": 23.8, "LDA": 22.6, "HSE06": 22.3}, {"member": "n = 3 (Zr15Hf14Cd3O61)", "note": "In every method the polar cell lies 35 to 37% of the way from the pure phase to the tetragonal phase, so its piezoelectric constants can be far from an undistorted one's. Of two searches for the stress-free polar phase, before any neutral vacancy was added, the less distorted cell was kept, which lay 34% of the way to another phase or variant. The other, at 39%, was 5 meV per formula unit lower in r²SCAN+rVV10. The polar phase's ions don't respond linearly to fields of ±1 MV/cm in r²SCAN+rVV10, so its linear values may hold only for much smaller ones.", "r²SCAN+rVV10": 28.5, "r²SCAN": 31.0, "PBEsol": 30.9, "HSE06": 30.1}], "agreement": {"margin": 0.3, "all methods": {"on_each_member's_sign": {"agree": 4, "disagree": 0}, "on_each_pair's_order": {"agree": 3, "disagree": 0, "too_close_to_tell": 3}}, "r²SCAN against r²SCAN+rVV10": {"on_each_member's_sign": {"agree": 4, "disagree": 0}, "on_each_pair's_order": {"agree": 5, "disagree": 0, "too_close_to_tell": 1}, "mean_difference": 1.13, "mean_absolute_difference_as_percent_of_the_mean_size": 4.6, "mean_absolute_difference_in_changes_between_members_as_percent_of_their_mean_size": 31.7}, "PBEsol against r²SCAN+rVV10": {"on_each_member's_sign": {"agree": 4, "disagree": 0}, "on_each_pair's_order": {"agree": 5, "disagree": 0, "too_close_to_tell": 1}, "mean_difference": 1.58, "mean_absolute_difference_as_percent_of_the_mean_size": 6.5, "mean_absolute_difference_in_changes_between_members_as_percent_of_their_mean_size": 18.3}, "HSE06 against r²SCAN+rVV10": {"on_each_member's_sign": {"agree": 4, "disagree": 0}, "on_each_pair's_order": {"agree": 5, "disagree": 0, "too_close_to_tell": 1}, "mean_difference": 0.25, "mean_absolute_difference_as_percent_of_the_mean_size": 2.3, "mean_absolute_difference_in_changes_between_members_as_percent_of_their_mean_size": 30.0}, "LDA against r²SCAN+rVV10": {"on_each_member's_sign": {"agree": 3, "disagree": 0}, "on_each_pair's_order": {"agree": 0, "disagree": 0, "too_close_to_tell": 3}, "mean_difference": -0.0667, "mean_absolute_difference_as_percent_of_the_mean_size": 0.6, "mean_absolute_difference_in_changes_between_members_as_percent_of_their_mean_size": null}}}, {"quantity": "the polar phase's e33, in C/m²", "methods_and_checks": ["DFT, for one domain at 0 K, from structures that the learned potential PET-MAD proposed. Each functional has its own relaxations. Signs are for an axis along the polarisation, as counted from the fluorite structure. This quantity wasn't checked against measurements in HfO2 or ZrO2."], "members": [{"member": "n = 0 (Hf16Zr16O64)", "r²SCAN": -1.37, "PBEsol": -1.44, "LDA": -1.61, "HSE06": -1.35}, {"member": "n = 1 (Zr16Hf15CdO63)", "r²SCAN+rVV10": -1.34, "r²SCAN": -1.18, "PBEsol": -1.26, "LDA": -1.45, "HSE06": -1.14}, {"member": "n = 2 (Hf15Zr15Cd2O62)", "r²SCAN": -0.99, "PBEsol": -1.09, "LDA": -1.29, "HSE06": -0.95}, {"member": "n = 3 (Zr15Hf14Cd3O61)", "note": "In every method the polar cell lies 35 to 37% of the way from the pure phase to the tetragonal phase, so its piezoelectric constants can be far from an undistorted one's. Of two searches for the stress-free polar phase, before any neutral vacancy was added, the less distorted cell was kept, which lay 34% of the way to another phase or variant. The other, at 39%, was 5 meV per formula unit lower in r²SCAN+rVV10. The polar phase's ions don't respond linearly to fields of ±1 MV/cm in r²SCAN+rVV10, so its linear values may hold only for much smaller ones.", "r²SCAN": -0.74, "PBEsol": -0.34, "HSE06": -0.51}]}, {"quantity": "the polar phase's d33 with its plane clamped, in pm/V", "methods_and_checks": ["DFT, for one domain at 0 K, from structures that the learned potential PET-MAD proposed. Each functional has its own relaxations. Signs are for an axis along the polarisation, as counted from the fluorite structure. This quantity wasn't checked against measurements in HfO2 or ZrO2."], "members": [{"member": "n = 0 (Hf16Zr16O64)", "r²SCAN+rVV10": -3.88, "r²SCAN": -3.48, "PBEsol": -3.82, "LDA": -4.16, "HSE06": -3.32}, {"member": "n = 1 (Zr16Hf15CdO63)", "r²SCAN+rVV10": -3.51, "r²SCAN": -3.07, "PBEsol": -3.42, "LDA": -3.8, "HSE06": -2.89}, {"member": "n = 2 (Hf15Zr15Cd2O62)", "r²SCAN": -2.67, "PBEsol": -3.07, "LDA": -3.49, "HSE06": -2.48}, {"member": "n = 3 (Zr15Hf14Cd3O61)", "note": "In every method the polar cell lies 35 to 37% of the way from the pure phase to the tetragonal phase, so its piezoelectric constants can be far from an undistorted one's. Of two searches for the stress-free polar phase, before any neutral vacancy was added, the less distorted cell was kept, which lay 34% of the way to another phase or variant. The other, at 39%, was 5 meV per formula unit lower in r²SCAN+rVV10. The polar phase's ions don't respond linearly to fields of ±1 MV/cm in r²SCAN+rVV10, so its linear values may hold only for much smaller ones.", "r²SCAN": -3.32, "HSE06": -1.94}]}, {"quantity": "the tetragonal phase's mean static permittivity", "methods_and_checks": ["DFT, for one domain at 0 K, from structures that the learned potential PET-MAD proposed. Each functional has its own relaxations. Against measurements, the static permittivity of stress-free cells in r²SCAN+rVV10 had errors of −31 to +145% (8 values) in HfO2 and its alloys and −11 to +27% (6 values) in ZrO2 and its alloys."], "members": [{"member": "n = 0 (Hf16Zr16O64)", "r²SCAN+rVV10": 60.2, "r²SCAN": 77.3, "PBEsol": 63.4, "LDA": 46.2, "HSE06": 62.9}, {"member": "n = 1 (Zr16Hf15CdO63)", "r²SCAN+rVV10": 59.2, "r²SCAN": 67.1, "PBEsol": 66.1, "LDA": 45.2, "HSE06": 65.2}, {"member": "n = 2 (Hf15Zr15Cd2O62)", "note": "In every method the tetragonal cell has distorted with the cell's own period, and only 40 to 53% of the Hf and Zr that could have eight bonds keep them. That can halve its permittivity.", "r²SCAN+rVV10": 29.7, "r²SCAN": 30.8, "PBEsol": 32.3, "LDA": 38.5, "HSE06": 33.2}, {"member": "n = 3 (Zr15Hf14Cd3O61)", "note": "In every method the tetragonal cell has distorted with the cell's own period, and only 44 to 61% of the Hf and Zr that could have eight bonds keep them. That can halve its permittivity. In r²SCAN+rVV10 the tetragonal cell would deform if it were wholly free, so its permittivity is only that of a held cell. The other methods weren't tested for that.", "PBEsol": 31.0, "LDA": 32.9, "HSE06": 30.3}]}, {"quantity": "the monoclinic phase's mean static permittivity", "methods_and_checks": ["DFT, for one domain at 0 K, from structures that the learned potential PET-MAD proposed. Each functional has its own relaxations. Against measurements, the static permittivity of stress-free cells in r²SCAN+rVV10 had errors of −31 to +145% (8 values) in HfO2 and its alloys and −11 to +27% (6 values) in ZrO2 and its alloys."], "members": [{"member": "n = 0 (Hf16Zr16O64)", "r²SCAN+rVV10": 18.5, "r²SCAN": 18.8, "PBEsol": 19.4, "LDA": 18.5, "HSE06": 18.1}, {"member": "n = 1 (Zr16Hf15CdO63)", "r²SCAN+rVV10": 18.3, "r²SCAN": 18.7, "PBEsol": 19.3, "LDA": 18.3, "HSE06": 18.0}, {"member": "n = 2 (Hf15Zr15Cd2O62)", "r²SCAN+rVV10": 18.0, "r²SCAN": 18.5, "PBEsol": 19.0, "LDA": 18.0, "HSE06": 17.8}, {"member": "n = 3 (Zr15Hf14Cd3O61)", "r²SCAN+rVV10": 18.7, "r²SCAN": 19.1, "PBEsol": 19.7, "LDA": 18.6, "HSE06": 18.7}], "agreement": {"margin": 0.2, "all methods": {"on_each_member's_sign": {"agree": 4, "disagree": 0}, "on_each_pair's_order": {"agree": 3, "disagree": 0, "too_close_to_tell": 3}}, "r²SCAN against r²SCAN+rVV10": {"on_each_member's_sign": {"agree": 4, "disagree": 0}, "on_each_pair's_order": {"agree": 3, "disagree": 0, "too_close_to_tell": 3}, "mean_difference": 0.4, "mean_absolute_difference_as_percent_of_the_mean_size": 2.2, "mean_absolute_difference_in_changes_between_members_as_percent_of_their_mean_size": 26.1}, "PBEsol against r²SCAN+rVV10": {"on_each_member's_sign": {"agree": 4, "disagree": 0}, "on_each_pair's_order": {"agree": 4, "disagree": 0, "too_close_to_tell": 2}, "mean_difference": 0.975, "mean_absolute_difference_as_percent_of_the_mean_size": 5.3, "mean_absolute_difference_in_changes_between_members_as_percent_of_their_mean_size": 13.0}, "LDA against r²SCAN+rVV10": {"on_each_member's_sign": {"agree": 4, "disagree": 0}, "on_each_pair's_order": {"agree": 4, "disagree": 0, "too_close_to_tell": 2}, "mean_difference": -0.025, "mean_absolute_difference_as_percent_of_the_mean_size": 0.1, "mean_absolute_difference_in_changes_between_members_as_percent_of_their_mean_size": 13.0}, "HSE06 against r²SCAN+rVV10": {"on_each_member's_sign": {"agree": 4, "disagree": 0}, "on_each_pair's_order": {"agree": 3, "disagree": 0, "too_close_to_tell": 3}, "mean_difference": -0.225, "mean_absolute_difference_as_percent_of_the_mean_size": 1.2, "mean_absolute_difference_in_changes_between_members_as_percent_of_their_mean_size": 56.5}}}]}